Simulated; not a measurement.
{"formula": "CrSCl", "space_group": "R3m", "property": "effective masses", "method": {"name": "r²SCAN+rVV10 without spin–orbit coupling or phonons, as the bare bands' conductivity masses, averaged over each edge's carriers at 300 K", "program": "The DFT code and BoltzTraP2 26.3.1", "known_error": "We have no test on magnets or on bands as narrow as its holes', whose masses depend strongly on the functional, and whose real carriers often hop as small polarons."}, "notes": ["A carrier's mass is the harmonic mean over directions.", "The distance to the next band is the least at one k-point, among the states within 0.1 eV of the edge.", "A density-of-states mass is that of one band with both spins which would hold as many carriers.", "The moments are held in their order, which a real crystal may have lost at 300 K. Another order, even of nearly the same energy, can halve or double a heavy mass.", "Coordinates of k are in the reciprocal axes of the conventional cell.", "The remaining notes are on the crystal's structure and ground state.", "Without a U, the gap in r²SCAN+rVV10 of a compound with moments on an open d shell can be several times too narrow.", "r²SCAN+rVV10 can choose the wrong magnetic order, or give one to a crystal that really has none."], "caution": "The crystal's structure or ground state is in some doubt; see the notes after the results.", "values": {"electron_mass_mₑ": 1.1, "electron_masses_by_direction_mₑ": {"in the ab plane": 1.0, "along c": 1.4}, "electron_density_of_states_mass_mₑ": 2.3, "effective_density_of_conduction_states_at_300_K_per_cm3": 8.9e+19, "conduction_bottom_at": "near k = (0.26, 0.26, 0)", "distance_to_the_next_conduction_band_of_its_spin_eV": 0.47, "distance_to_the_conduction_bottom_of_the_other_spin_eV": 0.27, "hole_mass_mₑ": 3.6, "hole_masses_by_direction_mₑ": {"in the ab plane": 3.2, "along c": 4.8}, "hole_density_of_states_mass_mₑ": 6.9, "effective_density_of_valence_states_at_300_K_per_cm3": 4.5e+20, "valence_top_at": "Γ", "distance_to_the_next_valence_band_of_its_spin_eV": 0.52, "distance_to_the_valence_top_of_the_other_spin_eV": 0.76}, "structure": {"cell": {"a": 3.423, "c": 17.605}, "sites": [["Cr", "3a", 0, 0, 0], ["S", "3a", 0, 0, 0.2629], ["Cl", "3a", 0, 0, 0.7508]], "relaxed_in": "r²SCAN+rVV10", "starting_structure": "a calculated one from the Alexandria database"}, "ground_state": {"method": "r²SCAN+rVV10", "program": "dft", "energy_above_hull_meV_per_atom": 13, "magnetic_order": "ferromagnetic", "kind_of_order_is_decided_in_this_method": false}, "notes_on_the_results": {"notes": ["The remaining notes are on the crystal's structure and ground state.", "The crystal's relaxation began in space group Cm with 3 atoms in the primitive cell, and ended within 0.03 Å of the higher symmetry of space group R3m.", "Another structure of this formula, one built by analogy with a form of CrSBr, in space group Pmmn, lies 13 meV per atom below the crystal.", "The magnetic order is undecided, since the lowest states are too close to rank with confidence.", "The gap depends on the order: in r²SCAN+rVV10 and on the same k-points, another state, with opposed spins and no net moment, has a gap that is 0.21 eV wider."]}, "run_times": {"this_property": ["r²SCAN+rVV10 single point with band energies, 5 runs (3 atoms, 726 k-points, spin-polarised): from 12 s (bands at 309 k-points) to 19 s (bands at 242 k-points) on 16 vCPUs (Intel Xeon), summing to 73 s.", "r²SCAN+rVV10 single point with band energies (3 atoms, 726 k-points, bands at 2 k-points, spin-polarised): 28 s on 4 vCPUs (Intel Xeon).", "BoltzTraP2, band interpolation and Boltzmann transport (3 atoms, 4 bands, 777 irreducible k-points): 24 s on 4 vCPUs (AMD EPYC).", "Together these used 23 vCPU-minutes."]}}